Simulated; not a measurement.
{"formula": "RbFe2Br6", "space_group": "C2", "property": "magnetic ground state among collinear orders", "method": {"name": "r²SCAN+U+rVV10 (U = 2.5 eV on Fe)", "program": "dft", "known_error": "On oxides and halides with a U in our tests, it told rightly whether a magnet has a net moment or is an antiferromagnet in 158 of 184, missed measured ordered moments by 0.3 μB on average, and gave an order to 10 of 11 that really have none. Its competing phases and elements may have used any of our builds. Put on one zero, their energies agreed within 0.13 meV per atom in nine of ten, but about one magnetic run in fifty ended in another state."}, "notes": ["The moments are spins alone, and a site's is that within a sphere whose radius is about 0.4 of its atom's shortest bond.", "A label such as Fe2 counts that element's sites, in the structure's order.", "In our tests on five chlorides and bromides, the gap in r²SCAN with a U was up to 1.5 eV too narrow.", "With a U, an order of the d orbitals can distort a crystal far more than it really does."], "caution": "Some of these results are doubtful; see the notes after them.", "values": {"magnetic_order": "antiferromagnetic", "kind_of_order_is_decided_in_this_method": true, "net_moment_μB_per_formula_unit": 0.0, "site_moments_μB": {"Fe2": [3.47, -3.47], "Fe1": [3.86, -3.86], "Br1": [0.05, -0.05], "Br2": [0.16, -0.16], "Br5": [0.12, -0.12], "Br3": [0.04, -0.04], "Br4": [0.1, -0.1], "Br6": [0.09, -0.09]}, "list_of_orders": [{"order": "the ground state's order (spins opposed in all of the Fe1–Fe2 pairs at 3.89 Å, all at 4.08 Å, all of the Fe1–Fe1 pairs at 5.25 Å and all of the Fe1–Fe2 pairs at 6.15 Å)", "energy_meV_per_magnetic_atom": -19.7}, {"order": "spins opposed in all of the Fe1–Fe2 pairs at 3.89 Å, all at 4.08 Å, all of the Fe1–Fe1 pairs at 5.25 Å and none of the Fe1–Fe2 pairs at 6.15 Å", "energy_meV_per_magnetic_atom": -18.4}, {"order": "spins opposed in all of the Fe1–Fe2 pairs at 3.89 Å, all at 4.08 Å, none of the Fe1–Fe1 pairs at 5.25 Å and all of the Fe1–Fe2 pairs at 6.15 Å", "energy_meV_per_magnetic_atom": -17.8}, {"order": "parallel spins", "energy_meV_per_magnetic_atom": 0}]}, "structure": {"cell": {"a": 13.535, "b": 15.071, "c": 6.418, "beta": 98.19}, "sites": [["Rb", "2a", 0, 0, 0], ["Rb", "2b", 0, 0.2463, 0.5], ["Fe", "4c", 0.1904, 0.6998, 0.9676], ["Fe", "4c", 0.1925, 0.541, 0.4522], ["Br", "4c", 0.1013, 0.4221, 0.2836], ["Br", "4c", 0.1196, 0.8243, 0.7955], ["Br", "4c", 0.1289, 0.0418, 0.4993], ["Br", "4c", 0.1298, 0.5644, 0.8061], ["Br", "4c", 0.1344, 0.2041, 0.0058], ["Br", "4c", 0.1399, 0.6953, 0.3088]], "relaxed_in": "r²SCAN+U+rVV10 (U = 2.5 eV on Fe)", "starting_structure": "a calculated one from the Alexandria database"}, "ground_state": {"method": "r²SCAN+U+rVV10", "program": "dft", "energy_above_hull_meV_per_atom": 92}, "notes_on_the_results": {"notes": ["By their coarse meshes of k-points, the list's energies can be several meV off.", "The crystal's relaxation began in space group C2/c with 18 atoms in the primitive cell, and didn't keep that symmetry.", "Spins are opposed in all of the Fe1–Fe2 pairs at 3.92 Å and in all at 4.09 Å. The spins form alternating (1 0 −1) layers, 3.0 Å apart.", "This is the lowest state found from 19 collinear starts. The list's distances and energies, per Fe, are from rougher runs with fewer k-points, on the structure relaxed from parallel spins. With the two compared states relaxed and with the full k-points, this state lies 21 meV per Fe below parallel spins. The list leaves out further states, from −16.6 up.", "The electrons with a U may settle in several states, and this is the lowest that a search found in this cell. The orbitals with a U have less symmetry than the starting structure, and the atoms were free to follow. A run that starts from free atoms' orbitals, with high parallel spins, ends instead in a metal. That lies 8 meV per atom above the lowest state that a search of the orbitals finds, with both on a starting guess that a learned potential had relaxed and DFT hadn't."]}}